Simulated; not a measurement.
{"formula": "CsNaBa2Cl6", "space_group": "R3", "property": "Bader charges", "method": {"name": "r²SCAN+rVV10, with Bader's analysis of the density", "program": "our DFT code", "known_error": "In our tests on over 100 crystals, our DFT code's and VASP's mean charges of an element differed by 0.01 e in the median, and by about 0.3 e at most, in perchlorates, where our DFT code's match a calculation with all the electrons."}, "notes": ["A Bader charge is not an oxidation state: in a salt it's usually smaller, and in an alloy it also counts how the atoms share the space.", "Our own script averages the atoms' charges, and gives any maximum of the density on a bond between two like atoms of a non-metal or metalloid to those atoms.", "The remaining notes are on the crystal's structure and ground state.", "The gap of a halide in r²SCAN+rVV10 is typically 25 to 35% too narrow, by our tests."], "structure": {"cell": {"a": 7.828, "c": 20.22}, "sites": [["Cs", "3a", 0, 0, 0], ["Na", "3a", 0, 0, 0.4735], ["Ba", "3a", 0, 0, 0.2677], ["Ba", "3a", 0, 0, 0.7817], ["Cl", "9b", 0.0247, 0.3399, 0.5385], ["Cl", "9b", 0.0395, 0.6122, 0.0436]], "relaxed_in": "r²SCAN+rVV10", "starting_structure": "a calculated one from the Alexandria database"}, "values": {"mean_charges_e": {"Cs": 0.86, "Na": 0.9, "Ba": 1.61, "Cl": -0.83}, "mean_basin_volumes_Å3": {"Cs": 39.4, "Na": 10.1, "Ba": 28.0, "Cl": 39.1}}, "ground_state": {"method": "r²SCAN+rVV10", "program": "our DFT code", "energy_above_hull_meV_per_atom": 119, "magnetic_order": "none"}, "notes_on_the_results": {"notes": ["The basins leave out 5% of the cell, where the density is under 0.001 electrons per bohr³."]}, "run_times": {"this_property": ["Our DFT code, r²SCAN+rVV10 single point with Bader charges (10 atoms, 5×5×5 k-mesh): 24 s on 4 vCPUs (AMD EPYC)."]}}